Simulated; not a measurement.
{"formula": "BaSeO4", "space_group": "P2_1/c", "property": "spin–orbit splittings at the band edges", "method": {"name": "r²SCAN with spin–orbit coupling", "program": "dft", "known_error": "In our tests on 11 semiconductors with no atom heavier than tellurium, r²SCAN's split-off energies were typically 5% under the measured ones (in Carrier and Wei, arXiv:cond-mat/0403409), while its gaps are usually too narrow, and its spin splittings have had only one test against measurement (Sakano et al., arXiv:1205.3005)."}, "notes": ["The bands, and so the gap, were made self-consistent with spin–orbit coupling, with no atom moved.", "The crystal has an inversion, which with time reversal keeps every level twofold, so no band's spins are split.", "Coordinates of k are in the reciprocal axes of the conventional cell.", "The remaining notes are on the crystal's structure and ground state.", "The gap in r²SCAN is typically 20 to 30% too narrow, by our tests."], "values": {"r²SCAN_gap_without_the_coupling_eV": 4.81, "r²SCAN_gap_with_the_coupling_eV": 4.81, "valence_top_at": "zone-boundary point k = (0.5, 0, 0)", "conduction_bottom_at": "Γ", "valence_spin_splitting_meV": 0, "valence_spin_splitting_coefficient_α_eV_Å": 0, "conduction_spin_splitting_meV": 0, "conduction_spin_splitting_coefficient_α_eV_Å": 0}, "structure": {"cell": {"a": 7.165, "b": 7.687, "c": 9.114, "beta": 127.55}, "sites": [["Ba", "4e", 0.1774, 0.1618, 0.2809], ["Se", "4e", 0.3027, 0.6693, 0.1897], ["O", "4e", 0.1149, 0.6672, 0.6192], ["O", "4e", 0.2013, 0.5109, 0.2441], ["O", "4e", 0.3119, 0.6197, 0.018], ["O", "4e", 0.4272, 0.2225, 0.1359]], "relaxed_in": "r²SCAN", "starting_structure": "a calculated one from the Alexandria database"}, "ground_state": {"method": "r²SCAN", "program": "dft", "energy_above_hull_meV_per_atom": 6, "magnetic_order": "none"}, "notes_on_the_results": {"notes": ["Without the coupling, neither edge is a threefold level that lies clear of the other bands, so no split-off energy is given.", "The remaining notes are on the crystal's structure and ground state.", "The crystal lies 6 meV per atom above another structure of this formula, a measured one (COD 8102886) in space group Pnma."]}, "run_times": {"this_property": ["r²SCAN+SOC single point with band energies (24 atoms, 24 k-points, with a search for the band edges over many further k-points): 30 s on 16 vCPUs (AMD EPYC)."]}}